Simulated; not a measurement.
{"formula": "K3NpZr2S6", "space_group": "C2/m", "property": "electric field gradients and quadrupole couplings", "method": {"name": "r²SCAN", "program": "dft", "known_error": "In our tests on 74 crystals, none a known magnet or with a U, 83 quadrupole couplings lay typically 10% from the measured ones, but small ones can be far off, and in four salts with nearly degenerate d orbitals Fe's Mössbauer splittings were mostly 1.6 to 3 times too large."}, "notes": ["The gradients are for atoms at rest. Vzz is the tensor's principal value of largest size. A coupling is the size of eQVzz/h, for the isotope's tabulated quadrupole moment Q (Stone, IAEA, INDC(NDS)-0833, 2021). A site's number counts its element's sites in the structure's order.", "Spin–orbit coupling is left out, which can move the gradients at and beside Np. In our tests it moved some heavy elements' by next to nothing, and Bi's in Bi₂Se₃ by over half.", "The gradients are those of the magnetic state, whose order, uneven filling of the orbitals or slight distortion can give a site a gradient or an asymmetry that the structure's symmetry forbids. Where it makes a site's atoms differ, the largest is given. An NQR line leaves out the hyperfine field of that order, which would split it.", "The remaining notes are on the crystal's structure and ground state.", "A partly filled 5f shell has several states in r²SCAN, and a calculation can end in one that is up to 0.1 eV per atom above the lowest, with another gap and another ranking of the magnetic orders. In our tests, r²SCAN's volumes for metals with moments on uranium, plutonium or americium ran from 6% too small to 15% too large.", "The ground state's moments on neptunium are the spins alone, without the orbital moments that spin–orbit coupling brings. The real moments on neptunium, and their order, may be quite different, and in many such metals they vanish.", "DFT can miss strong correlation in the 5f bands of neptunium, so the real states at the Fermi level may be quite different.", "r²SCAN can give a metal moments that are too large, or that the real one lacks, and can choose the wrong order."], "caution": "Some of these results are doubtful; see the notes after them.", "structure": {"cell": {"a": 6.758, "b": 11.584, "c": 7.705, "beta": 106.64}, "sites": [["K", "2a", 0, 0, 0], ["K", "4g", 0, 0.3346, 0], ["Np", "2d", 0, 0.5, 0.5], ["Zr", "4h", 0, 0.1595, 0.5], ["S", "4i", 0.222, 0, 0.7067], ["S", "8j", 0.2431, 0.3251, 0.7001]], "relaxed_in": "r²SCAN", "starting_structure": "a calculated one from the Alexandria database"}, "values": {"sites": {"K1": {"Vzz_1e21_V_per_m2": -2.53, "asymmetry": 0.12, "Vzz_axis": "at 32° to its shortest bond (to S)", "isotope": "39K", "quadrupole_coupling_size_MHz": 3.69, "highest_NQR_line_MHz": 1.85}, "K2": {"Vzz_1e21_V_per_m2": -2.49, "asymmetry": 0.1, "Vzz_axis": "at 41° to its shortest bond (to S)", "isotope": "39K", "quadrupole_coupling_size_MHz": 3.64, "highest_NQR_line_MHz": 1.82}, "Np": {"Vzz_1e21_V_per_m2": null}, "Zr": {"Vzz_1e21_V_per_m2": -1.41, "asymmetry": 0.41, "isotope": "91Zr", "quadrupole_coupling_size_MHz": 6.01, "highest_NQR_line_MHz": 1.75}, "S1": {"Vzz_1e21_V_per_m2": -1.11, "asymmetry": 0.39, "isotope": "33S", "quadrupole_coupling_size_MHz": 1.85, "highest_NQR_line_MHz": 0.95}, "S2": {"Vzz_1e21_V_per_m2": -1.97, "asymmetry": 0.46, "isotope": "33S", "quadrupole_coupling_size_MHz": 3.3, "highest_NQR_line_MHz": 1.71}}}, "ground_state": {"method": "r²SCAN", "program": "dft", "energy_above_hull_meV_per_atom": 26, "magnetic_order": "antiferromagnetic"}, "notes_on_the_results": {"notes": ["In 10²¹ V/m², Vzz comes out as +13.6 (asymmetry 0.20) at Np. That isn't given as a value, since the f shell may be partly filled, and this calculation can't be relied on for which of its orbitals are filled.", "At Zr, S1 and S2, a coarser mesh of k-points may change the gradient by up to a quarter, or by 0.04 × 10²¹ V/m² where it is small."]}, "run_times": {"this_property": ["r²SCAN single point with electric field gradients, 2 runs (24 atoms, spin-polarised): 2.0 min (180 k-points) and 4.6 min (360 k-points) on 16 vCPUs (Intel Xeon)."]}}